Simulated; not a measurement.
{"formula": "Ra3Fe2CmO9", "space_group": "P-3m1", "property": "refractive index and optical absorption", "method": {"name": "r²SCAN+U by independent particles, moved to HSE06's gap, without excitons, local fields, phonons or spin–orbit coupling", "program": "dft", "known_error": "We have no test on magnets, and in our tests on 54 other crystals with direct gaps over 1.2 eV, it missed the refractive index measured below the gap by 3% on average."}, "notes": ["HSE06 can hold up moments and open a false gap in a compound that is really a metal, as many with one d electron or a mixed valence are.", "The onsets share the error of HSE06's gap. We have no test on such magnets, and in our tests on four magnetic dioxides of actinides HSE06 missed the measured gap by 0.3 eV on average.", "The remaining notes are on the crystal's structure and ground state.", "Nearly all the compounds of Cm and Ra from which the hull is built are copies of like elements' compounds, so a missing competing phase is likelier than usual.", "In our tests on oxides, the gap in r²SCAN with a U missed measured ones by 0.5 eV on average, and was about as often too wide as too narrow.", "r²SCAN+U can choose the wrong magnetic order, or give one to a crystal that really has none."], "caution": "Some of these results are doubtful; see the notes after them.", "values": {"refractive_index_at_long_wavelengths": 2.95, "electronic_permittivity": 8.7, "refractive_index_at_589_nm": 3.51, "refractive_index_at_589_nm_by_polarisation": {"across c": 3.28, "along c": 3.95}, "birefringence_at_long_wavelengths": 0.011, "birefringence_at_589_nm": 0.667, "abbe_number": null, "onset_of_direct_absorption_at_1_per_μm_eV": 1.3, "onset_above_band_gap_eV": 0.29, "onset_of_direct_absorption_at_10_per_μm_eV": 1.54, "direct_absorption_at_589_nm_per_μm": 27, "efficiency_of_an_ideal_solar_cell_0.5_μm_thick_by_direct_absorption_percent": 25.6}, "structure": {"cell": {"a": 5.864, "c": 7.217}, "sites": [["Ra", "1a", 0, 0, 0], ["Ra", "2d", "1/3", "2/3", 0.3242], ["Fe", "2d", "1/3", "2/3", 0.8532], ["Cm", "1b", 0, 0, 0.5], ["O", "3e", 0.5, 0, 0], ["O", "6i", 0.1697, 0.8303, 0.6712]], "relaxed_in": "r²SCAN+U (U = 2.5 eV on Fe)", "starting_structure": "a guess, made by putting other elements into another crystal's structure, with its cell estimated from like compounds, by learned potentials and a fit to DFT's volumes"}, "ground_state": {"method": "r²SCAN+U", "program": "dft", "energy_above_hull_meV_per_atom": 35, "magnetic_order": "antiferromagnetic", "kind_of_order_is_decided_in_this_method": false}, "notes_on_the_results": {"notes": ["Every transition is moved up by 0.56 eV, which makes the least direct gap 1.02 eV, as in HSE06. That is also its band gap, to within 0.02 eV.", "The transition across r²SCAN+U's least direct gap is weak: its Kane energy 2|p|²/m is 0.01 eV, as a mean over polarisations (0.02 across c and 0.00 along c). No transition at that point up to 3.0 eV higher has a mean Kane energy of 1 eV.", "Some polarisation reaches 1 per μm at 1.29 eV, and at 1.37 eV all of them do, a spread of 0.08 eV. By axis, it is first reached at 1.29 eV across c and 1.37 eV along c.", "Up to 8 eV, the mean ε₂, smoothed by 0.1 eV, has peaks of 12 at 2.3 eV, 5.7 at 4.4 eV and 1.7 at 6.6 eV.", "Light of 589 nm lies above the direct gap, so the index there is the real part of a complex one, which we haven't tested and which can change fast with the wavelength. The mean index doesn't rise from 656 nm to 486, where it is 3.47 and 1.83, so it has no Abbe number.", "Sunlight (AM1.5G) offers 47.6 mA/cm² above the band gap of 1.01 eV, of which a film 500 nm thick on a mirror, with no reflection at its front, absorbs 38.8. With only the radiative loss of a perfect absorber with that gap, a film's efficiency would be 25.6%. That is as uncertain as the absorption near the edge.", "The shift exceeds the gap that it corrects, so the strength of the absorption near the edge is uncertain. Where that absorption is strong, the index is uncertain too, even at long wavelengths. In a magnet one shift for all transitions is crude, and those within an ion's own shell, which colour many such crystals, are missing. If p, d or f levels of Cm form a band edge, spin–orbit coupling mixes them, which can brighten a weak or forbidden transition, though not one that parity forbids, and can shrink the spread between polarisations. r²SCAN+U misplaces the f levels of Cm, so the transitions from or to them are unreliable.", "The remaining notes are on the crystal's structure and ground state.", "The magnetic order is undecided, since a last start reached a state below the one that is given, and no other orders were tried there.", "Relaxed from bonds that are long and short in turn from ion to ion, which the starting structure's symmetry forbids, the crystal reaches a state with parallel spins that lies 14.5 meV per Fe or Cm atom below the state that is given. That shifts atoms by up to 0.38 Å, and the gain includes any tilts or other moves that come with it. So it would distort, and the values are the undistorted crystal's.", "The ground state's band edges weren't searched for again with spin–orbit coupling, so its gap with that may be too wide."]}, "run_times": {"this_property": ["HSE06 single point with band energies (30 atoms, 9 k-points, bands at 3 k-points, spin-polarised): 8.7 min on 32 vCPUs (Intel Xeon).", "r²SCAN+U single point with independent-particle optics, 2 runs (30 atoms, 144 k-points, spin-polarised): 97 s (1 k-point for the optics, 109 empty bands) and 54 min (166 empty bands, k·p interpolation between the k-points) on 16 vCPUs (Intel Xeon).", "Together these used 19 vCPU-hours."]}}